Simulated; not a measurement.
{"film": "amorphous GeO₂", "gas": "NH₃", "bond": "Ge–O", "reaction": "Ge–O + NH₃ → Ge–NH₂ + H–O", "method": "Plane-wave PAW DFT in VASP 6.6.1, at Γ, in fixed periodic cells with one molecule and no spin. The learned potential PET-MAD, with D3(BJ), proposed paths from each bond's roomiest sides, chose the bonds that DFT repeats, and chose the optimiser's steps. r²SCAN+rVV10 converged every minimum and saddle on its own forces at 400 eV, and relaxed down both sides of each saddle. Vibrations, and the energies that an outcome or a doubt quotes, are also at those settings. The other energies are single points at those structures, at 600 eV and with harder PAW datasets for most non-metals, in r²SCAN+rVV10, r²SCAN, rev-vdW-DF2 and PBE0-D3(BJ), of which the last three may prefer other structures. The top and the products were also tried as a triplet and with opposed spins, in r²SCAN+rVV10.", "cells": "The film is modelled by 6 periodic cells, with no surface, which were chosen from 11 for a low energy and a wide gap. First the learned potential PET-MAD-S 1.6 quenched them from the melt at a median of about 60 K/ps, with springs to keep hot anions from pairing. r²SCAN, in an earlier build of our DFT code, then aged each by keeping whichever of over 100 local disturbances lowered it, and r²SCAN+rVV10 relaxed it to zero stress. This record uses 3 of them, with their atoms relaxed again in VASP.", "atoms_in_a_cell": {"Ge": 36, "O": 72}, "check_against_measurements": "These reactions missed our check against the literature, which is thin, and covers only H₂O and H₂ at Si–O, Ge–O, Si–Si and Si–N. With zero-point energies, r²SCAN+rVV10's lowest energies of reaction were 0.5 to 1.6 eV under four measured enthalpies, in silica, a sodium silicate and amorphous silicon, with one sign right. That mean error of 1.1 eV, or 530% of their size, misses both our first mark of 35% and the looser 0.3 eV that replaced it. Looking afterwards, we found each measured value between our lowest and typical ones, so these quickly made cells' most strained bonds are probably weaker than those that such measurements see. Only two of three measured orders were right, as H₂ came out harder to free from silicon than from its nitride. Two barriers met their mark of 25% on average, which says little: H₂'s release from silicon was 36% too high, and SiO₂'s typical barrier for H₂O matched a value that a model only extrapolates from the growth of cracks.", "known_errors": "In 14 such reactions of small molecules, all four functionals put the top too low against CCSD(T), by 0.16 to 0.23 eV on average (12 to 18%). So their agreement doesn't bound the error, and a rate may be 10³ to 10⁴ times too high at 25 °C, though tunnelling would raise the true one. Their energies of reaction were 0.03 to 0.05 eV off (4 to 8%). At 26 bonds in films, none of them a sulphide or selenide, our second DFT code agreed in r²SCAN+rVV10 to about 0.01 eV (1 to 2%). So did a 2×2×2 mesh, but for In₂O₃ and silicon's Si–Si, where it was 0.05 to 0.08 eV higher (3 to 13%). The search can miss the molecule's lowest pose near a bond, which leaves a barrier too low. The rest is by the learned potential. In a cell twice as wide, tops moved by 0.05 eV on average (3%) and products by 0.08 eV (13%), mostly down. The choice of random bonds leaves a typical value unsure by about 0.2 eV (11% of a top, and 27% of an energy of reaction), and a lowest value depends on these cells' few most strained bonds. In eight cases of silicon's compounds with no metal, a search with twice the effort moved no lowest or median top or energy of reaction by over 0.07 eV (7% of their mean size).", "definitions": "The molecule H–Y splits across one of the film's bonds M–X, to give M–Y and X–H. Here M is Ge, X is O, and Y is the molecule's N. Energies over the free gas include the strain of making room in a cell of fixed volume, which a surface would spare, and which can outweigh the bonds' own energies in a dense film or for a large molecule. The molecule reacts alone, inside the film. A second molecule, a surface, a charge or a radical can lower the barrier greatly. Other reactions, as where H goes to an atom that isn't bonded to M, weren't searched, and may be easier or end lower. These products too may lie lower once they have moved further apart. The top is the path's highest saddle, and the barrier counts from the lowest minimum found before it, which is usually the intact molecule near the bond or bound to M. Its way through the film to that minimum isn't included, and may be the slower step. The potential also proposed other forms of the molecule and of the products near the path's two ends, and the ways between those and the path weren't followed. The energy of reaction is that of the products' lowest form found. Where the film relaxed lower once the gas was taken away, energies count from that. Rates are for one bond, by harmonic transition-state theory, with no tunnelling or back reaction. Only the molecule, M, X and X's own H vibrate, none more softly than 60 cm⁻¹. A prefactor goes with the barrier as given, and so holds the zero-point term. The rate at 1 bar is the rate once there times the chance that a molecule is there, in equilibrium with an ideal gas, and free energies have each gas at 1 bar. The film needn't last at these temperatures.", "search": "The cells have 432 such bonds. The potential searched 24 at random, and 24 more whose tops or products were their cell's lowest in a quicker look at the rest. At the random ones it found a saddle at 23 and products that didn't last at 1. Those counts aren't DFT's.", "summary_eV": {"the lowest top over the free gas": {"r²SCAN+rVV10": -0.15, "r²SCAN": 0.14, "rev-vdW-DF2": -0.13, "PBE0-D3(BJ)": 0.01, "note": "Of the 6 bonds studied, the molecule gives products that would hardly last at 1."}, "the barrier at the bond with the lowest top": {"r²SCAN+rVV10": 0.61, "r²SCAN": 0.62, "rev-vdW-DF2": 0.51, "PBE0-D3(BJ)": 0.59, "note": "Of the 6 bonds studied, the molecule gives products that would hardly last at 1."}, "the lowest energy of reaction": {"r²SCAN+rVV10": -0.88, "r²SCAN": -0.62, "rev-vdW-DF2": -0.78, "PBE0-D3(BJ)": -0.8}, "a typical top over the free gas": {"r²SCAN+rVV10": 0.81, "r²SCAN": 1.07, "rev-vdW-DF2": 0.81, "PBE0-D3(BJ)": 1.04, "note": "It's over 3 bonds. M and X stay bonded at 2 of them. A doubt at one of them: With the gas taken from the path's start, the film relaxes to a form 0.33 eV over its first, so energies over the bare film may be too high by as much, and the barrier off by as much. The path's own end is only 0.16 eV under its top, so the way on to the products' lowest form may pass higher. A doubt at one of them: The path's stretches weren't all joined by saddles' own descents, so it may have a further hump."}, "a typical barrier": {"r²SCAN+rVV10": 1.94, "r²SCAN": 1.97, "rev-vdW-DF2": 1.83, "PBE0-D3(BJ)": 2.04, "note": "It's over 3 bonds. M and X stay bonded at 2 of them. A doubt at one of them: With the gas taken from the path's start, the film relaxes to a form 0.33 eV over its first, so energies over the bare film may be too high by as much, and the barrier off by as much. The path's own end is only 0.16 eV under its top, so the way on to the products' lowest form may pass higher. A doubt at one of them: The path's stretches weren't all joined by saddles' own descents, so it may have a further hump."}, "a typical energy of reaction": {"r²SCAN+rVV10": 0.02, "r²SCAN": 0.29, "rev-vdW-DF2": 0.1, "PBE0-D3(BJ)": 0.28, "note": "It's over 3 bonds. M and X stay bonded at 2 of them. A doubt at one of them: With the gas taken from the path's start, the film relaxes to a form 0.33 eV over its first, so energies over the bare film may be too high by as much, and the barrier off by as much."}}, "methods_agree_on": {"the sign of the lowest energy of reaction": true, "the sign of a typical energy of reaction": true, "the order of the bonds' tops": true, "the order of their energies of reaction": true}, "bonds": [{"cell": 1, "atoms_M_and_X": [5, 64], "chosen_for": "being typical", "outcome": "The path has 2 saddles. The barrier counts from another minimum of the molecule's, which lies 1.21 eV under the path's start. The molecule rests on another atom than M, and the barrier includes its move from there, where it may split more easily. The products' lowest form is 0.71 eV under the path's own end.", "over_the_free_gas_and_the_bare_film_eV": {"before the top": {"r²SCAN+rVV10": -1.14, "r²SCAN": -0.91, "rev-vdW-DF2": -0.98, "PBE0-D3(BJ)": -1.02}, "top": {"r²SCAN+rVV10": 0.79, "r²SCAN": 1.04, "rev-vdW-DF2": 0.72, "PBE0-D3(BJ)": 1.02}, "products": {"r²SCAN+rVV10": -0.16, "r²SCAN": 0.09, "rev-vdW-DF2": -0.1, "PBE0-D3(BJ)": 0.04}}, "barrier_eV": {"r²SCAN+rVV10": 1.93, "r²SCAN": 1.95, "rev-vdW-DF2": 1.7, "PBE0-D3(BJ)": 2.05}, "r²SCAN+rVV10": {"zero-point_energies_to_add_eV": {"before the top": 0.15, "top": 0.02, "products": 0.11}, "top's_imaginary_wavenumber_with_the_rest_of_the_film_held_per_cm": 247, "each_step's_start,_saddle_and_end_over_the_path's_start,_at_the_search's_settings,_eV": [[0.0, 0.63, 0.54], [0.54, 0.66, 0.49]], "bare_film": {"M's_neighbours_Å": "O 1.76, O 1.76, O 1.76, O 1.77", "X's_neighbours_Å": "Ge 1.76, Ge 1.76", "angles_at_X_from_M_degrees": [126], "distances_Å": {"M–X": 1.76}, "Bader_charges": {"M": 2.48, "X": -1.26}, "gap_at_Γ_eV": {"r²SCAN+rVV10": 3.92, "PBE0-D3(BJ)": 6.01}}, "before the top": {"distances_Å": {"M–X": 1.77, "M–Y": 4.02, "Y–H": 1.03, "X–H": 3.14}, "Bader_charges": {"M": 2.49, "X": -1.3, "Y": -1.28, "H": 0.48}, "Y's_neighbours_Å": "H 1.02, H 1.03, H 1.03, Ge 2.01", "other_bonds_changed": {"made": {"Ge–N(Y)": 1}}, "gap_at_Γ_eV": {"r²SCAN+rVV10": 3.44, "PBE0-D3(BJ)": 5.51}}, "top": {"distances_Å": {"M–X": 3.18, "M–Y": 1.88, "Y–H": 1.25, "X–H": 1.23}, "Bader_charges": {"M": 2.38, "X": -1.24, "Y": -1.36, "H": 0.58}, "gap_at_Γ_eV": {"r²SCAN+rVV10": 3.4, "PBE0-D3(BJ)": 5.4}}, "products": {"distances_Å": {"M–X": 4.19, "M–Y": 1.92, "Y–H": 3.4, "X–H": 0.97}, "Bader_charges": {"M": 2.4, "X": -1.27, "Y": -1.38, "H": 0.64}, "Y's_neighbours_Å": "H 1.03, H 1.03, Ge 1.92, Ge 1.98", "other_bonds_changed": {"made": {"Ge–N(Y)": 1}}, "gap_at_Γ_eV": {"r²SCAN+rVV10": 3.45, "PBE0-D3(BJ)": 5.54}}, "atoms_about_M_at_the_top_Å": "Ge(M) 0.00 0.00 0.00; O -1.11 -0.37 1.31; O 1.12 -1.29 -0.40; O 1.03 1.35 0.47; N(Y) -1.38 0.16 -1.26; H -2.20 -0.33 -0.88; H(H) -0.89 -0.42 -2.25; H -1.67 1.13 -1.47; O 1.02 1.61 -2.19; Ge 0.90 -2.46 -1.74; O(X) -0.06 -0.86 -3.05; O -0.86 -2.80 -1.59; Ge 0.68 0.62 -3.61; O 2.25 -2.33 -2.87; O -2.83 2.61 -2.07; O 2.17 0.22 -4.41; O -0.34 1.65 -4.63", "rates": {"25 °C": {"log10_prefactor_per_s": 14.7, "log10_rate_once_there_per_s": -17.9, "log10_rate_at_1_bar_per_s": -17.9, "its_range_over_the_methods": [-19.9, -13.9], "free_energy_of_reaction_eV": 0.41}, "400 °C": {"log10_prefactor_per_s": 13.5, "log10_rate_once_there_per_s": -0.9, "log10_rate_at_1_bar_per_s": -1.7, "its_range_over_the_methods": [-3.5, -1.1], "free_energy_of_reaction_eV": 1.03}, "900 °C": {"log10_prefactor_per_s": 13.2, "log10_rate_once_there_per_s": 4.9, "log10_rate_at_1_bar_per_s": 1.1, "its_range_over_the_methods": [0.0, 1.4], "free_energy_of_reaction_eV": 1.82}}}, "doubts": ["Some of these results are doubtful; see the notes after them."], "notes_on_the_results": {"doubts": ["With the gas taken from the path's start, the film relaxes to a form 0.33 eV over its first, so energies over the bare film may be too high by as much, and the barrier off by as much.", "The path's own end is only 0.16 eV under its top, so the way on to the products' lowest form may pass higher."]}}, {"cell": 1, "atoms_M_and_X": [14, 65], "chosen_for": "being typical", "outcome": "The path has 2 saddles. The molecule rests on another atom than M, and the barrier includes its move from there, where it may split more easily. With the rest of the film held, the reacting atoms have no unstable vibration at the top, so their softest stands in for it, and any rate is rougher. M and X stay bonded in the products.", "over_the_free_gas_and_the_bare_film_eV": {"before the top": {"r²SCAN+rVV10": -1.02, "r²SCAN": -0.82, "rev-vdW-DF2": -0.94, "PBE0-D3(BJ)": -0.9}, "top": {"r²SCAN+rVV10": 0.76, "r²SCAN": 0.98, "rev-vdW-DF2": 0.75, "PBE0-D3(BJ)": 0.93}, "products": {"r²SCAN+rVV10": -0.03, "r²SCAN": 0.25, "rev-vdW-DF2": 0.12, "PBE0-D3(BJ)": 0.27}}, "barrier_eV": {"r²SCAN+rVV10": 1.78, "r²SCAN": 1.8, "rev-vdW-DF2": 1.69, "PBE0-D3(BJ)": 1.84}, "r²SCAN+rVV10": {"zero-point_energies_to_add_eV": {"before the top": 0.13, "top": 0.08, "products": 0.14}, "each_step's_start,_saddle_and_end_over_the_path's_start,_at_the_search's_settings,_eV": [[0.0, 1.78, 1.6], [1.26, 1.49, 0.99]], "bare_film": {"M's_neighbours_Å": "O 1.74, O 1.75, O 1.76, O 1.77", "X's_neighbours_Å": "Ge 1.74, Ge 1.76", "angles_at_X_from_M_degrees": [126], "distances_Å": {"M–X": 1.76}, "Bader_charges": {"M": 2.51, "X": -1.25}, "gap_at_Γ_eV": {"r²SCAN+rVV10": 3.92, "PBE0-D3(BJ)": 6.01}}, "before the top": {"distances_Å": {"M–X": 1.74, "M–Y": 3.86, "Y–H": 1.02, "X–H": 2.74}, "Bader_charges": {"M": 2.51, "X": -1.27, "Y": -1.24, "H": 0.47}, "Y's_neighbours_Å": "H 1.02, H 1.02, H 1.02, Ge 2.11", "other_bonds_changed": {"made": {"Ge–N(Y)": 1}}, "gap_at_Γ_eV": {"r²SCAN+rVV10": 3.54, "PBE0-D3(BJ)": 5.62}}, "top": {"distances_Å": {"M–X": 1.8, "M–Y": 3.57, "Y–H": 2.54, "X–H": 0.99}, "Bader_charges": {"M": 2.51, "X": -1.26, "Y": -1.33, "H": 0.65}, "other_bonds_changed": {"made": {"Ge–N(Y)": 1}}, "gap_at_Γ_eV": {"r²SCAN+rVV10": 2.3, "PBE0-D3(BJ)": 4.21}}, "products": {"distances_Å": {"M–X": 1.91, "M–Y": 2.05, "Y–H": 3.34, "X–H": 0.99}, "Bader_charges": {"M": 2.5, "X": -1.29, "Y": -1.38, "H": 0.68}, "Y's_neighbours_Å": "H 1.02, H 1.02, Ge 1.97, Ge 2.05", "other_bonds_changed": {"made": {"Ge–N(Y)": 1}}, "gap_at_Γ_eV": {"r²SCAN+rVV10": 3.63, "PBE0-D3(BJ)": 5.65}}, "atoms_about_M_at_the_top_Å": "Ge(M) 0.00 0.00 0.00; O -0.87 -1.24 0.85; O 0.66 -0.75 -1.43; O 1.17 0.89 0.94; O(X) -1.16 1.24 -0.60; H(H) -1.45 0.93 -1.49; Ge -0.10 -0.92 -3.01; Ge -2.82 1.78 0.52; O -1.50 2.84 1.25; O -1.16 0.50 -3.25; N(Y) -3.55 0.26 -0.23; O 0.28 2.73 -2.62; H -3.86 0.42 -1.19; O -3.51 1.38 2.14; H -4.35 -0.04 0.32; Ge -0.84 2.12 -3.83; O -3.58 3.01 -0.54", "rates": {"25 °C": {"log10_prefactor_per_s": 13.0, "log10_rate_once_there_per_s": -17.1, "log10_rate_at_1_bar_per_s": -17.1, "its_range_over_the_methods": [-18.0, -15.6], "free_energy_of_reaction_eV": 0.58}, "400 °C": {"log10_prefactor_per_s": 12.6, "log10_rate_once_there_per_s": -0.8, "log10_rate_at_1_bar_per_s": -1.7, "its_range_over_the_methods": [-3.2, -1.5], "free_energy_of_reaction_eV": 1.24}, "900 °C": {"log10_prefactor_per_s": 12.4, "log10_rate_once_there_per_s": 4.8, "log10_rate_at_1_bar_per_s": 1.2, "its_range_over_the_methods": [0.3, 1.3], "free_energy_of_reaction_eV": 2.08}}}, "doubts": ["Some of these results are doubtful; see the notes after them."], "notes_on_the_results": {"doubts": ["The path's stretches weren't all joined by saddles' own descents, so it may have a further hump."]}}, {"cell": 2, "atoms_M_and_X": [7, 58], "chosen_for": "a low top", "outcome": "The path has one saddle. With the rest of the film held, the reacting atoms have no unstable vibration at the top, so their softest stands in for it, and any rate is rougher.", "over_the_free_gas_and_the_bare_film_eV": {"before the top": {"r²SCAN+rVV10": -1.2, "r²SCAN": -0.97, "rev-vdW-DF2": -1.09, "PBE0-D3(BJ)": -1.07}, "top": {"r²SCAN+rVV10": -0.24, "r²SCAN": -0.02, "rev-vdW-DF2": -0.17, "PBE0-D3(BJ)": -0.19}, "products": {"r²SCAN+rVV10": -0.27, "r²SCAN": -0.05, "rev-vdW-DF2": -0.19, "PBE0-D3(BJ)": -0.26}}, "barrier_eV": {"r²SCAN+rVV10": 0.96, "r²SCAN": 0.95, "rev-vdW-DF2": 0.92, "PBE0-D3(BJ)": 0.88}, "r²SCAN+rVV10": {"zero-point_energies_to_add_eV": {"before the top": 0.15, "top": 0.03, "products": 0.08}, "bare_film": {"M's_neighbours_Å": "O 1.75, O 1.77, O 1.77, O 1.77", "X's_neighbours_Å": "Ge 1.75, Ge 1.75", "angles_at_X_from_M_degrees": [160], "distances_Å": {"M–X": 1.75}, "Bader_charges": {"M": 2.52, "X": -1.3}, "gap_at_Γ_eV": {"r²SCAN+rVV10": 3.8, "PBE0-D3(BJ)": 5.89}}, "before the top": {"distances_Å": {"M–X": 1.83, "M–Y": 2.05, "Y–H": 1.03, "X–H": 2.62}, "Bader_charges": {"M": 2.5, "X": -1.31, "Y": -1.27, "H": 0.49}, "Y's_neighbours_Å": "H 1.02, H 1.03, H 1.03, Ge 2.05", "gap_at_Γ_eV": {"r²SCAN+rVV10": 3.55, "PBE0-D3(BJ)": 5.62}}, "top": {"distances_Å": {"M–X": 3.0, "M–Y": 1.86, "Y–H": 1.28, "X–H": 1.18}, "Bader_charges": {"M": 2.42, "X": -1.3, "Y": -1.35, "H": 0.59}, "gap_at_Γ_eV": {"r²SCAN+rVV10": 3.45, "PBE0-D3(BJ)": 5.5}}, "products": {"distances_Å": {"M–X": 3.03, "M–Y": 1.84, "Y–H": 1.47, "X–H": 1.05}, "Bader_charges": {"M": 2.42, "X": -1.31, "Y": -1.35, "H": 0.63}, "Y's_neighbours_Å": "H 1.02, H 1.02, Ge 1.84", "gap_at_Γ_eV": {"r²SCAN+rVV10": 3.46, "PBE0-D3(BJ)": 5.45}}, "atoms_about_M_at_the_top_Å": "Ge(M) 0.00 0.00 0.00; O 1.56 0.23 -0.77; O 0.31 -0.31 1.71; O -0.90 -1.17 -0.97; N(Y) -0.97 1.55 -0.34; H(H) -1.49 1.61 0.83; H -1.64 1.41 -1.09; H -0.39 2.37 -0.56; O 1.09 -2.64 0.21; Ge -0.25 -2.80 -0.94; O(X) -1.79 1.41 1.95; Ge -0.39 0.18 3.26; O 0.36 1.72 3.66; Ge -3.05 -1.14 2.79; O -2.01 -0.27 3.87; Ge -2.65 2.82 2.51; O -2.62 3.84 1.07; O -1.85 3.59 3.85; O -4.29 2.39 2.97", "rates": {"25 °C": {"log10_prefactor_per_s": 14.3, "log10_rate_once_there_per_s": -2.0, "log10_rate_at_1_bar_per_s": -2.0, "its_range_over_the_methods": [-2.0, -0.7], "free_energy_of_reaction_eV": 0.27}, "400 °C": {"log10_prefactor_per_s": 13.1, "log10_rate_once_there_per_s": 5.9, "log10_rate_at_1_bar_per_s": 5.6, "its_range_over_the_methods": [4.2, 5.6], "free_energy_of_reaction_eV": 0.9}, "900 °C": {"log10_prefactor_per_s": 12.8, "log10_rate_once_there_per_s": 8.6, "log10_rate_at_1_bar_per_s": 5.2, "its_range_over_the_methods": [4.3, 5.2], "free_energy_of_reaction_eV": 1.71}}}, "doubts": ["Some of these results are doubtful; see the notes after them."], "notes_on_the_results": {"doubts": ["With the final settings the products lie 0.03 eV under the top, so they would hardly last, and this top doesn't count as the lowest."]}}, {"cell": 3, "atoms_M_and_X": [14, 56], "chosen_for": "being typical", "outcome": "The path has one saddle. The barrier counts from another minimum of the molecule's, which lies 0.27 eV under the path's start. The molecule rests on another atom than M, and the barrier includes its move from there, where it may split more easily. M and X stay bonded in the products.", "over_the_free_gas_and_the_bare_film_eV": {"before the top": {"r²SCAN+rVV10": -1.22, "r²SCAN": -0.97, "rev-vdW-DF2": -1.15, "PBE0-D3(BJ)": -1.1}, "top": {"r²SCAN+rVV10": 0.88, "r²SCAN": 1.18, "rev-vdW-DF2": 0.97, "PBE0-D3(BJ)": 1.15}, "products": {"r²SCAN+rVV10": 0.25, "r²SCAN": 0.53, "rev-vdW-DF2": 0.28, "PBE0-D3(BJ)": 0.53}}, "barrier_eV": {"r²SCAN+rVV10": 2.1, "r²SCAN": 2.16, "rev-vdW-DF2": 2.11, "PBE0-D3(BJ)": 2.25}, "r²SCAN+rVV10": {"zero-point_energies_to_add_eV": {"before the top": 0.14, "top": 0.07, "products": 0.11}, "top's_imaginary_wavenumber_with_the_rest_of_the_film_held_per_cm": 146, "bare_film": {"M's_neighbours_Å": "O 1.75, O 1.76, O 1.77, O 1.77", "X's_neighbours_Å": "Ge 1.75, Ge 1.77", "angles_at_X_from_M_degrees": [113], "distances_Å": {"M–X": 1.77}, "Bader_charges": {"M": 2.48, "X": -1.23}, "gap_at_Γ_eV": {"r²SCAN+rVV10": 3.62, "PBE0-D3(BJ)": 5.71}}, "before the top": {"distances_Å": {"M–X": 1.77, "M–Y": 4.27, "Y–H": 1.02, "X–H": 5.4}, "Bader_charges": {"M": 2.47, "X": -1.23, "Y": -1.24, "H": 0.49}, "Y's_neighbours_Å": "H 1.02, H 1.02, H 1.03, Ge 2.09", "other_bonds_changed": {"made": {"Ge–N(Y)": 1}}, "gap_at_Γ_eV": {"r²SCAN+rVV10": 3.16, "PBE0-D3(BJ)": 5.24}}, "top": {"distances_Å": {"M–X": 1.86, "M–Y": 2.79, "Y–H": 1.82, "X–H": 1.03}, "Bader_charges": {"M": 2.48, "X": -1.28, "Y": -1.35, "H": 0.68}, "other_bonds_changed": {"made": {"Ge–N(Y)": 1}}, "gap_at_Γ_eV": {"r²SCAN+rVV10": 2.47, "PBE0-D3(BJ)": 4.37}}, "products": {"distances_Å": {"M–X": 1.87, "M–Y": 2.0, "Y–H": 2.51, "X–H": 1.07}, "Bader_charges": {"M": 2.48, "X": -1.29, "Y": -1.36, "H": 0.67}, "Y's_neighbours_Å": "H 1.02, H 1.02, Ge 1.99, Ge 2.00", "other_bonds_changed": {"made": {"Ge–N(Y)": 1}}, "gap_at_Γ_eV": {"r²SCAN+rVV10": 3.18, "PBE0-D3(BJ)": 5.19}}, "atoms_about_M_at_the_top_Å": "Ge(M) 0.00 0.00 0.00; O 0.69 -0.99 1.25; O -0.48 -0.85 -1.45; O 0.87 1.45 -0.45; O(X) -1.53 0.88 0.57; H(H) -2.14 0.07 0.76; N(Y) -2.14 -1.73 0.48; H -1.40 -2.43 0.46; O -1.57 1.65 -2.12; O 0.39 1.25 2.84; Ge -2.29 2.13 -0.60; H -2.61 -1.78 -0.42; O -2.10 -0.62 3.52; O -3.91 1.75 -0.18; O -4.04 -0.50 1.57; Ge -3.42 -2.20 1.80; O -2.10 -3.16 2.70; O -4.55 -3.06 0.67", "rates": {"25 °C": {"log10_prefactor_per_s": 13.6, "log10_rate_once_there_per_s": -22.0, "log10_rate_at_1_bar_per_s": -22.0, "its_range_over_the_methods": [-24.4, -22.0], "free_energy_of_reaction_eV": 0.83}, "400 °C": {"log10_prefactor_per_s": 12.9, "log10_rate_once_there_per_s": -2.9, "log10_rate_at_1_bar_per_s": -3.1, "its_range_over_the_methods": [-4.9, -3.1], "free_energy_of_reaction_eV": 1.5}, "900 °C": {"log10_prefactor_per_s": 12.7, "log10_rate_once_there_per_s": 3.6, "log10_rate_at_1_bar_per_s": 0.5, "its_range_over_the_methods": [-0.8, 0.5], "free_energy_of_reaction_eV": 2.37}}}}, {"cell": 3, "atoms_M_and_X": [15, 81], "chosen_for": "a low top", "outcome": "The path has one saddle.", "over_the_free_gas_and_the_bare_film_eV": {"before the top": {"r²SCAN+rVV10": -0.76, "r²SCAN": -0.47, "rev-vdW-DF2": -0.64, "PBE0-D3(BJ)": -0.58}, "top": {"r²SCAN+rVV10": -0.15, "r²SCAN": 0.14, "rev-vdW-DF2": -0.13, "PBE0-D3(BJ)": 0.01}, "products": {"r²SCAN+rVV10": -0.75, "r²SCAN": -0.47, "rev-vdW-DF2": -0.67, "PBE0-D3(BJ)": -0.65}}, "barrier_eV": {"r²SCAN+rVV10": 0.61, "r²SCAN": 0.62, "rev-vdW-DF2": 0.51, "PBE0-D3(BJ)": 0.59}, "r²SCAN+rVV10": {"zero-point_energies_to_add_eV": {"before the top": 0.17, "top": 0.09, "products": 0.11}, "top's_imaginary_wavenumber_with_the_rest_of_the_film_held_per_cm": 92, "bare_film": {"M's_neighbours_Å": "O 1.75, O 1.75, O 1.76, O 1.77", "X's_neighbours_Å": "Ge 1.77, Ge 1.78", "angles_at_X_from_M_degrees": [114], "distances_Å": {"M–X": 1.77}, "Bader_charges": {"M": 2.5, "X": -1.21}, "gap_at_Γ_eV": {"r²SCAN+rVV10": 3.62, "PBE0-D3(BJ)": 5.71}}, "before the top": {"distances_Å": {"M–X": 1.88, "M–Y": 1.98, "Y–H": 1.02, "X–H": 2.25}, "Bader_charges": {"M": 2.5, "X": -1.21, "Y": -1.33, "H": 0.48}, "Y's_neighbours_Å": "H 1.02, H 1.02, H 1.03, Ge 1.98", "gap_at_Γ_eV": {"r²SCAN+rVV10": 3.01, "PBE0-D3(BJ)": 5.08}}, "top": {"distances_Å": {"M–X": 2.59, "M–Y": 1.9, "Y–H": 1.09, "X–H": 1.51}, "Bader_charges": {"M": 2.44, "X": -1.2, "Y": -1.35, "H": 0.56}, "gap_at_Γ_eV": {"r²SCAN+rVV10": 2.44, "PBE0-D3(BJ)": 4.42}}, "products": {"distances_Å": {"M–X": 3.38, "M–Y": 1.82, "Y–H": 1.68, "X–H": 1.0}, "Bader_charges": {"M": 2.41, "X": -1.23, "Y": -1.37, "H": 0.63}, "Y's_neighbours_Å": "H 1.02, H 1.02, Ge 1.82", "gap_at_Γ_eV": {"r²SCAN+rVV10": 2.81, "PBE0-D3(BJ)": 4.76}}, "atoms_about_M_at_the_top_Å": "Ge(M) 0.00 0.00 0.00; O 1.17 -0.80 -1.02; O -1.56 0.15 -0.82; O -0.15 -1.23 1.28; N(Y) 0.05 1.71 0.84; H(H) 0.50 2.21 -0.02; H -0.90 2.01 1.09; H 0.69 1.77 1.63; O(X) 1.21 1.89 -1.30; O 2.65 0.87 0.78; O -1.89 0.58 2.21; Ge 2.83 1.74 -0.81; O 1.77 2.95 2.89; O 1.98 0.82 -3.97; O 0.17 4.49 -0.43; O 3.73 3.27 -0.46; O 2.53 4.11 -2.72", "rates": {"25 °C": {"log10_prefactor_per_s": 14.0, "log10_rate_once_there_per_s": 3.6, "log10_rate_at_1_bar_per_s": 3.6, "its_range_over_the_methods": [1.0, 5.2], "free_energy_of_reaction_eV": -0.18}, "400 °C": {"log10_prefactor_per_s": 13.4, "log10_rate_once_there_per_s": 8.8, "log10_rate_at_1_bar_per_s": 4.9, "its_range_over_the_methods": [2.8, 4.9], "free_energy_of_reaction_eV": 0.45}, "900 °C": {"log10_prefactor_per_s": 13.2, "log10_rate_once_there_per_s": 10.6, "log10_rate_at_1_bar_per_s": 4.8, "its_range_over_the_methods": [3.5, 4.8], "free_energy_of_reaction_eV": 1.25}}}}, {"cell": 3, "atoms_M_and_X": [22, 69], "chosen_for": "low products", "outcome": "The path has one saddle.", "over_the_free_gas_and_the_bare_film_eV": {"before the top": {"r²SCAN+rVV10": -0.69, "r²SCAN": -0.45, "rev-vdW-DF2": -0.7, "PBE0-D3(BJ)": -0.52}, "top": {"r²SCAN+rVV10": -0.1, "r²SCAN": 0.15, "rev-vdW-DF2": -0.11, "PBE0-D3(BJ)": 0.02}, "products": {"r²SCAN+rVV10": -0.88, "r²SCAN": -0.62, "rev-vdW-DF2": -0.78, "PBE0-D3(BJ)": -0.8}}, "barrier_eV": {"r²SCAN+rVV10": 0.59, "r²SCAN": 0.6, "rev-vdW-DF2": 0.59, "PBE0-D3(BJ)": 0.55}, "r²SCAN+rVV10": {"zero-point_energies_to_add_eV": {"before the top": 0.14, "top": 0.08, "products": 0.1}, "top's_imaginary_wavenumber_with_the_rest_of_the_film_held_per_cm": 87, "bare_film": {"M's_neighbours_Å": "O 1.75, O 1.75, O 1.76, O 1.76", "X's_neighbours_Å": "Ge 1.76, Ge 1.77", "angles_at_X_from_M_degrees": [142], "distances_Å": {"M–X": 1.76}, "Bader_charges": {"M": 2.54, "X": -1.26}, "gap_at_Γ_eV": {"r²SCAN+rVV10": 3.62, "PBE0-D3(BJ)": 5.71}}, "before the top": {"distances_Å": {"M–X": 1.85, "M–Y": 2.06, "Y–H": 1.03, "X–H": 2.48}, "Bader_charges": {"M": 2.51, "X": -1.26, "Y": -1.3, "H": 0.48}, "Y's_neighbours_Å": "H 1.03, H 1.03, H 1.03, Ge 2.06", "gap_at_Γ_eV": {"r²SCAN+rVV10": 3.29, "PBE0-D3(BJ)": 5.37}}, "top": {"distances_Å": {"M–X": 2.47, "M–Y": 1.92, "Y–H": 1.08, "X–H": 1.53}, "Bader_charges": {"M": 2.44, "X": -1.25, "Y": -1.38, "H": 0.56}, "gap_at_Γ_eV": {"r²SCAN+rVV10": 2.94, "PBE0-D3(BJ)": 4.94}}, "products": {"distances_Å": {"M–X": 3.54, "M–Y": 1.81, "Y–H": 1.64, "X–H": 1.01}, "Bader_charges": {"M": 2.41, "X": -1.27, "Y": -1.39, "H": 0.64}, "Y's_neighbours_Å": "H 1.02, H 1.03, Ge 1.81", "gap_at_Γ_eV": {"r²SCAN+rVV10": 3.45, "PBE0-D3(BJ)": 5.42}}, "atoms_about_M_at_the_top_Å": "Ge(M) 0.00 0.00 0.00; O -0.39 -1.09 -1.30; O 1.60 -0.08 0.73; O -0.93 -0.83 1.31; N(Y) -0.91 1.68 -0.01; H(H) -0.20 2.17 -0.65; O(X) 0.91 1.66 -1.58; H -1.05 2.06 0.94; H -1.81 1.66 -0.53; O -2.05 1.40 2.58; O -3.16 1.48 -1.66; Ge 1.87 3.04 -1.84; O 3.41 2.98 -0.95; O 1.08 4.54 -1.23; O 2.28 3.32 -3.56", "rates": {"25 °C": {"log10_prefactor_per_s": 13.6, "log10_rate_once_there_per_s": 3.7, "log10_rate_at_1_bar_per_s": 3.7, "its_range_over_the_methods": [1.0, 3.7], "free_energy_of_reaction_eV": -0.33}, "400 °C": {"log10_prefactor_per_s": 13.1, "log10_rate_once_there_per_s": 8.7, "log10_rate_at_1_bar_per_s": 4.7, "its_range_over_the_methods": [2.9, 4.8], "free_energy_of_reaction_eV": 0.3}, "900 °C": {"log10_prefactor_per_s": 12.9, "log10_rate_once_there_per_s": 10.4, "log10_rate_at_1_bar_per_s": 4.7, "its_range_over_the_methods": [3.6, 4.8], "free_energy_of_reaction_eV": 1.09}}}}], "run_times": ["r²SCAN+rVV10 relaxation of the film alone, in VASP, 3 runs (108 atoms): 609 to 885 s each on 16 vCPUs (AMD EPYC, Intel Xeon).", "a search for the reaction's paths with the learned potential PET-MAD and D3(BJ), 3 runs (112 atoms): 4,897 to 5,889 s each on 8 vCPUs (AMD EPYC).", "r²SCAN+rVV10 search for the saddle and its two sides, in VASP, with the learned potential PET-MAD choosing the steps, 6 runs (112 atoms): 4,063 to 23,261 s each on 16 vCPUs (AMD EPYC, Intel Xeon).", "r²SCAN+rVV10 relaxation of the products, in VASP, with the learned potential PET-MAD choosing the steps, 6 runs (112 atoms): 670 to 1,926 s each on 16 vCPUs (AMD EPYC, Intel Xeon).", "single points in r²SCAN+rVV10, then rev-vdW-DF2, then r²SCAN, then PBE0-D3(BJ), in VASP, 22 runs (4 to 112 atoms): 165 to 6,145 s each on 16 vCPUs (AMD EPYC, Intel Xeon).", "r²SCAN+rVV10 vibrations of the reacting atoms, by finite differences, in VASP, 24 runs (108 to 112 atoms): 1,269 to 5,486 s each on 16 vCPUs (AMD EPYC, Intel Xeon).", "r²SCAN+rVV10 single points with no spin, opposed spins and as a triplet, in VASP, 12 runs (112 atoms): 1,141 to 8,222 s each on 16 vCPUs (AMD EPYC).", "r²SCAN+rVV10 relaxation of the film once the gas is taken out, in VASP, with the learned potential PET-MAD choosing the steps, 6 runs (108 atoms): 778 to 2,515 s each on 16 vCPUs (AMD EPYC, Intel Xeon).", "r²SCAN+rVV10 relaxation and vibrations of the free gas, in VASP (4 atoms): 650 s on 16 vCPUs (Intel Xeon)."]}